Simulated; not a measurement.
{"formula": "Nb2O5", "space_group": "I4/mmm", "property": "thermal expansion", "method": {"name": "harmonic phonons by finite displacements in r²SCAN", "program": "Our DFT code for the forces and phonopy 4.13 for the interpolation, with our own scripts for the force constants and sums", "known_error": "In our tests of r²SCAN, 11 of 136 crystals with a measured structure had an imaginary mode, and in 7 crystals whose lowest mode was at 20i to 73i cm⁻¹, VASP's lay within 9 cm⁻¹ of it."}, "notes": ["The remaining notes are on the crystal's structure and ground state.", "A real form can lie above another if it is made at high pressure or temperature. DFT can also misrank two forms, as r²SCAN puts rutile above anatase, and hcp Co above bcc.", "The gap in r²SCAN is typically 20 to 30% too narrow, by our tests."], "caution": "Some of these results are doubtful; see the notes after them.", "values": {"mean_linear_expansion_at_300_K_1e-6_per_K": null}, "structure": {"cell": {"a": 20.457, "c": 3.802}, "sites": [["Nb", "8i", 0.1313, 0, 0], ["Nb", "8i", 0.4003, 0, 0], ["Nb", "16l", 0.1351, 0.2662, 0], ["O", "8h", 0.0698, 0.0698, 0], ["O", "8h", 0.2061, 0.2061, 0], ["O", "8j", 0.0665, 0.5, 0], ["O", "8j", 0.3554, 0.5, 0], ["O", "16l", 0.0693, 0.2099, 0], ["O", "16l", 0.0687, 0.3475, 0], ["O", "16l", 0.2104, 0.3513, 0]], "relaxed_in": "r²SCAN", "starting_structure": "a calculated one from the Materials Project"}, "ground_state": {"method": "r²SCAN", "program": "our DFT code", "energy_above_hull_meV_per_atom": 16, "magnetic_order": "none"}, "notes_on_the_results": {"notes": ["No expansion was calculated, since the quasi-harmonic approximation needs every phonon to be real.", "There are imaginary modes at 3 of the 4 wavevectors that were calculated. The lowest calculated mode is 85i cm⁻¹ at Γ. It has 81% of its kinetic energy on Nb and 19% on O, and moves the atoms mostly along c. Nb moves furthest. So the crystal would distort at 0 K, unless zero-point motion prevents it. Heat can make such a structure stable, which harmonic phonons can't show.", "The remaining notes are on the crystal's structure and ground state.", "The crystal lies 16 meV per atom above another structure of this formula, a measured one (COD 1528678) in space group C2/c."]}, "run_times": {"this_property": ["Our DFT code, r²SCAN single point, 116 runs: from 24 s (56 atoms, 40 k-points) to 3.3 min (112 atoms, 20 k-points) on 16 vCPUs, summing to 2.9 h.", "Our DFT code, r²SCAN DFPT permittivity and Born charges with their ground state (56 atoms, 20 k-points, further k-points of its own for the field's response): 78 s on 16 vCPUs (AMD EPYC).", "phonopy, phonon spectrum and thermal properties from given force constants (56 atoms): 20 s on 4 vCPUs (AMD EPYC).", "phonopy, phonon density of states from given force constants (56 atoms): 7 s on 4 vCPUs (AMD EPYC).", "Together these used 47 vCPU-hours."]}}